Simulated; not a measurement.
{"formula": "HgHfS2", "space_group": "P3m1", "property": "electric field gradients and quadrupole couplings", "method": {"name": "r²SCAN+rVV10", "program": "dft", "known_error": "These runs use's own PAW data, which differ from the ground state's."}, "notes": ["The gradients are for atoms at rest. Vzz is the tensor's principal value of largest size. A coupling is the size of eQVzz/h, for the isotope's tabulated quadrupole moment Q (Stone, IAEA, INDC(NDS)-0833, 2021). A site's number counts its element's sites in the structure's order.", "Spin–orbit coupling is left out, which can move the gradients at and beside Hg and Hf. In our tests it moved some heavy elements' by next to nothing, and Bi's in Bi₂Se₃ by over half.", "We haven't compared a gradient at Hg with measurement, so the known error doesn't cover it.", "The remaining notes are on the crystal's structure and ground state.", "Another structure of this formula, one from Alexandria in space group P2, lies 9 meV per atom below the crystal."], "caution": "The crystal's structure or ground state is in some doubt; see the notes after the results.", "values": {"sites": {"Hg": {"Vzz_1e21_V_per_m2": 2.16, "asymmetry": 0.0, "Vzz_axis": "along c (towards a neighbouring S)", "isotope": "201Hg", "quadrupole_coupling_size_MHz": 20.2, "highest_NQR_line_MHz": 10.1}, "Hf": {"Vzz_1e21_V_per_m2": -2.7, "asymmetry": 0.0, "isotope": "177Hf", "quadrupole_coupling_size_MHz": 220, "highest_NQR_line_MHz": 47.2}, "S1": {"Vzz_1e21_V_per_m2": 0.74, "asymmetry": 0.0, "isotope": "33S", "quadrupole_coupling_size_MHz": 1.24, "highest_NQR_line_MHz": 0.622}, "S2": {"Vzz_1e21_V_per_m2": 0.55, "asymmetry": 0.0, "isotope": "33S", "quadrupole_coupling_size_MHz": 0.918, "highest_NQR_line_MHz": 0.459}}}, "structure": {"cell": {"a": 3.593, "c": 9.106}, "sites": [["Hg", "1a", 0, 0, 0], ["Hf", "1b", "1/3", "2/3", 0.4783], ["S", "1a", 0, 0, 0.6383], ["S", "1c", "2/3", "1/3", 0.3181]], "relaxed_in": "r²SCAN+rVV10", "starting_structure": "a calculated one from the Alexandria database"}, "ground_state": {"method": "r²SCAN+rVV10", "program": "dft", "energy_above_hull_meV_per_atom": 58, "magnetic_order": "none"}, "notes_on_the_results": {"notes": ["The remaining notes are on the crystal's structure and ground state.", "The crystal's strongest bonds, judged by their lengths, formed layers before its relaxation, and now form a three-dimensional network.", "In r²SCAN+rVV10, a gap as narrow as this crystal's is often half the real one, or less."]}, "run_times": {"this_property": ["r²SCAN+rVV10 single point with electric field gradients (4 atoms, 432 k-points): 24 s on 4 vCPUs (Intel Xeon)."]}}